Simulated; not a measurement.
{"formula": "NiPdIn4", "space_group": "I4/mcm", "property": "orbital make-up of the electronic states", "method": {"name": "r²SCAN, with Löwdin's projections of the states", "program": "our DFT code", "known_error": "In our tests on 61 crystals, our DFT code and VASP agreed within 0.05 eV on a centre and 1 point on a share nine times in ten, but another choice of orbitals often changes a share by 10 to 60% of itself, and typically moves a centre by 0.1 eV, or by 0.3 for an early metal's d and 0.7 for a metal's p."}, "notes": ["Our DFT code projects the states on free atoms' orbitals, made orthogonal by Löwdin's method, and our own script averages over energy, so counts and shares are approximate.", "A shell's centre is the mean energy of the middle 80% of its filled states, over all its element's atoms, and its marks are the means around their 10% and 90% points. Its count includes its share of the bonds, so a formally empty shell has one too.", "Energies are from the Fermi level, and states are counted down to −12 eV, or −17 for In 5s and In 5p. A shell may have gaps between its marks, so its centre is a mean and needn't be a level. Weight in a distant band can pull a mark far out, and the centre too.", "Densities of states are of both spins, and are converged to about 5%, except beside narrow peaks and in dips. Those at the Fermi level are averaged over about 0.1 eV, so beside a steep edge they take in its tail.", "The rest of the states lies in shells that aren't named, such as most elements' outer s, or in no orbital, as between the atoms. Most metals' empty p shells aren't projected on, so their neighbours' counts and shares take in part of that weight.", "These states are calculated without spin–orbit coupling, which would split In 5p."], "values": {"filled_shells": {"Ni 3d": {"electrons_per_atom": 9.0, "centre_eV": -1.85, "lower_mark_eV": -3.0, "upper_mark_eV": -0.9}, "Pd 4d": {"electrons_per_atom": 9.3, "centre_eV": -3.47, "lower_mark_eV": -4.9, "upper_mark_eV": -2.0}, "In 5s": {"electrons_per_atom": 1.1, "centre_eV": -5.57, "lower_mark_eV": -8.9, "upper_mark_eV": -1.5}, "In 5p": {"electrons_per_atom": 2.0, "centre_eV": -3.67, "lower_mark_eV": -7.9, "upper_mark_eV": -0.6}}, "states_at_the_fermi_level_per_eV_per_atom": 0.43, "mean_states_per_eV_per_atom_in_ranges_from_the_fermi_level": {"−1.5 to 0 eV": 0.56, "−0.3 to 0 eV": 0.43, "0 to 0.3 eV": 0.43, "0 to 1.5 eV": 0.36}, "shares_at_the_fermi_level_percent": {"In 5p": 50, "Ni 3d": 20, "In 5s": 16, "Pd 4d": 9, "the rest": 5}, "states_at_the_fermi_level_per_eV_per_atom_of_its_element": {"Ni 3d": 0.53, "Pd 4d": 0.23, "In 5s": 0.1, "In 5p": 0.32}}, "structure": {"cell": {"a": 6.378, "c": 11.6}, "sites": [["Ni", "4a", 0, 0, 0.25], ["Pd", "4c", 0, 0, 0], ["In", "16l", 0.1771, 0.6771, 0.1327]], "relaxed_in": "r²SCAN", "starting_structure": "a calculated one from the Alexandria database"}, "ground_state": {"method": "r²SCAN", "program": "our DFT code", "energy_above_hull_meV_per_atom": 72, "magnetic_order": "none"}, "notes_on_the_results": {"notes": ["Within 1.5 eV of the Fermi level the density of states, per eV and atom and averaged over about 0.1 eV, is highest (1.12) at the lower end of that range. Within 1.5 eV of the Fermi level it is lowest (0.29) at +1.20 eV."]}, "run_times": {"this_property": ["Our DFT code, r²SCAN single point with density of states (12 atoms, 7×7×7 k-mesh, 12×12×12 k-mesh for the density of states): 21 s on 16 vCPUs (AMD EPYC)."]}}